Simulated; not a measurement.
{"formula": "La3Ag2Sn", "space_group": "Cmmm", "property": "a calculation that gave no result", "of": {"calculation": "magnetocrystalline anisotropy", "settings": {"functional": "r2SCAN", "self-consistent": false}}, "method": {"name": "magnetocrystalline anisotropy, for the crystal as relaxed in r²SCAN", "program": "dft"}, "caution": "The crystal's structure or ground state is in some doubt; see the notes after the results.", "structure": {"cell": {"a": 5.294, "b": 15.944, "c": 4.119}, "sites": [["La", "2a", 0, 0, 0], ["La", "4i", 0, 0.333, 0], ["Ag", "4j", 0, 0.1713, 0.5], ["Sn", "2c", 0.5, 0, 0.5]], "relaxed_in": "r²SCAN", "starting_structure": "a calculated one from the Alexandria database"}, "ground_state": {"method": "r²SCAN", "program": "dft", "energy_above_hull_meV_per_atom": 72, "magnetic_order": "ferromagnetic", "kind_of_order_is_decided_in_this_method": false}, "notes_on_the_results": {"notes": ["The anisotropy is not settled, since the spins' response to spin–orbit coupling could not be solved.", "The remaining notes are on the crystal's structure and ground state.", "The magnetic order is undecided, since the lowest states are too close to rank with confidence. DFT often gives a metal weak moments that the real one lacks, so this one's may not be real."]}, "run_times": {"this_calculation": ["r²SCAN single point with force-theorem magnetic anisotropy, stopped by an error (6 atoms, 256 k-points, spin-polarised): 31 s on 16 vCPUs (AMD EPYC)."]}}